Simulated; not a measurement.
{"formula": "NaScV2O7", "space_group": "C2", "property": "band gap", "method": {"name": "HSE06, without phonons or spin–orbit coupling, but for the values that name the coupling", "program": "dft"}, "notes": ["HSE06's band edges were sought on its k-mesh, at points where the ground state's bands lie at or near their edges, and where its own levels pointed to a narrower gap. So a place that symmetry doesn't fix is usually taken from those bands, and is only rough.", "Coordinates of k are in the reciprocal axes of the conventional cell."], "values": {"band_gap_eV": 4.71, "gap_type": "indirect", "valence_top_at": "zone-boundary point k = (0.5, 0.5, 0)", "conduction_bottom_at": "near k = (0.46, 0.01, 0.03)", "least_direct_gap_eV": 4.75, "least_direct_gap_at": "zone-boundary point k = (0.5, 0.5, 0)", "band_gap_with_spin_orbit_eV": 4.7}, "structure": {"cell": {"a": 7.244, "b": 8.673, "c": 4.872, "beta": 103.15}, "sites": [["Na", "2a", 0, 0, 0], ["Sc", "2a", 0, 0.6136, 0], ["V", "4c", 0.2104, 0.2757, 0.4147], ["O", "2b", 0, 0.2032, 0.5], ["O", "4c", 0.1221, 0.7914, 0.2827], ["O", "4c", 0.1667, 0.4471, 0.2503], ["O", "4c", 0.2283, 0.6444, 0.8054]], "relaxed_in": "r²SCAN", "starting_structure": "a calculated one from the Open Quantum Materials Database"}, "ground_state": {"method": "r²SCAN", "program": "dft", "energy_above_hull_meV_per_atom": 0, "band_gap_eV": 3.54, "magnetic_order": "none"}, "notes_on_the_results": {"notes": ["The gap with spin–orbit coupling is HSE06's, less the 0.01 eV that the coupling takes from the gap in r²SCAN on this structure."], "on_the_method": {"known_error": "In our tests on 35 oxides of early transition metals to which it gave over 4 eV, HSE06's gap was always wider than the measured one, mostly an edge of absorption, by 1.0 eV on average."}}, "run_times": {"this_property": ["HSE06 single point with band energies (11 atoms, 36 k-points, bands at 8 k-points): 14 s on 16 vCPUs (AMD EPYC).", "r²SCAN+SOC single point with band energies (11 atoms, 60 k-points, with a search for the band edges over many further k-points): 13 s on 16 vCPUs (AMD EPYC).", "Together these used 7.2 vCPU-minutes.", "Of these, the runs added for a study of the band edges with spin–orbit coupling (methods run: r²SCAN+SOC) used 3.5 vCPU-minutes.", "A calculation may also rest on runs that weren't added for it."]}}